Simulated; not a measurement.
{"formula": "NaAg(NO2)2", "space_group": "Fdd2", "property": "elastic stiffness", "method": {"name": "r²SCAN, from the stresses under strains of about 1% with the atoms relaxed, at 0 K", "program": "dft", "known_error": "In our tests of r²SCAN on semiconductors and insulators without moments, the bulk modulus was typically 6% from the measured one (167 crystals), and the shear modulus 4%, mostly too high (57)."}, "notes": ["The constants are the independent ones, in Voigt's notation, with x along a and y in the plane of a and b.", "The first three moduli are a polycrystal's, as Hill's means of Reuss's and Voigt's bounds, and they give the sound speeds and the Debye temperature. The hydrostatic bulk modulus is a single crystal's, in the limit of zero pressure. The minimum conductivity is Cahill's estimate of what vibrations alone would carry in the same solid fully disordered, at high temperature, and isn't the crystal's.", "An elastically stable crystal can still have unstable vibrations.", "The remaining notes are on the crystal's structure and ground state.", "r²SCAN puts Cu's and Ag's filled d levels too high, so such a compound's gap is typically 0.8 to 1.5 eV too narrow, and can close."], "caution": "Some of these results are doubtful; see the notes after them.", "values": {"bulk_modulus_GPa": 26.3, "shear_modulus_GPa": 10.3, "young_modulus_GPa": 27.3, "poisson_ratio": 0.33, "elastically_stable": true, "elastic_constants_GPa": {"C11": 21.9, "C12": 22.0, "C13": 15.0, "C22": 52.7, "C23": 20.3, "C33": 92.8, "C44": 10.3, "C55": 4.3, "C66": 12.5}, "density_g_per_cm3": 3.37, "hydrostatic_bulk_modulus_GPa": 21.3, "bulk_modulus_bounds_GPa": [21.3, 31.3], "shear_modulus_bounds_GPa": [7.8, 12.8], "universal_anisotropy_index": 3.6, "bulk_over_shear_modulus": 2.56, "young_moduli_along_x_y_z_GPa": [12.2, 30.3, 81.6], "linear_compressibilities_along_x_y_z_per_TPa": [43.8, -0.81, 3.87], "longitudinal_sound_speed_km_per_s": 3.45, "transverse_sound_speed_km_per_s": 1.75, "mean_sound_speed_km_per_s": 1.96, "debye_temperature_K": 244, "minimum_lattice_thermal_conductivity_W_per_m_K": 0.67}, "measured": ["Measured: density 3.26 g/cm³ (II, 298 K)."], "structure": {"cell": {"a": 7.506, "b": 11.03, "c": 10.603}, "sites": [["Na", "8a", 0, 0, 0], ["Ag", "8a", 0, 0, 0.4864], ["N", "8a", 0, 0, 0.2782], ["N", "8a", 0, 0, 0.7559], ["O", "16b", 0.0383, 0.4084, 0.1913], ["O", "16b", 0.0303, 0.0939, 0.2156]], "relaxed_in": "r²SCAN", "starting_structure": "a measured one from the Crystallography Open Database"}, "ground_state": {"method": "r²SCAN", "program": "dft", "energy_above_hull_meV_per_atom": 143, "magnetic_order": "none"}, "notes_on_the_results": {"notes": ["The crystal is so anisotropic that its polycrystal's moduli are only a rough guide."]}, "run_times": {"this_property": ["r²SCAN relaxation in a fixed cell for the elastic constants, 7 runs (16 atoms, 105 k-points): from 12 s (2 steps) to 30 s (7 steps) on 16 vCPUs (AMD EPYC), summing to 2.8 min."]}}